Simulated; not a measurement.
{"title": "Diffusion of N through Al₃Sc, as an interstitial", "series": ["Light impurities in Al₃Sc, between the sites", "N in intermetallic compounds, between the sites"], "method": "Plane-wave PAW DFT in VASP 6.6.1, in a neutral periodic cell of the ideal crystal, of fixed size, with no spin–orbit coupling. The supercells have no spin, though PBEsol tested the guest's main structures for a moment. The learned potentials PET-OMat-S 1.0 and PET-MAD-S 1.6 proposed structures and shaped the optimiser's steps, and give none of the values. r²SCAN relaxed them with quicker settings: a coarse 2×2×2 k-mesh, a smearing of 0.2 eV, a cutoff of 400 eV, and softer PAW datasets, some with fewer semicore shells. Those also gave the guest's force constants, by central differences with the host held still. Its final energies are single points at 500 eV, with the recommended or harder datasets, on a 5×5×5 mesh in the coarse mesh's density (Harris's energy), extrapolated from a smearing of 0.1 eV to none. For those each structure was given any symmetry that it had within 0.1 Å, and stretched to those datasets' lattice, which was relaxed at 800 eV. r²SCAN+rVV10, PBEsol and RPBE gave single points at those structures on the coarse mesh, stretched to each one's own lattice (for r²SCAN+rVV10 only to first order, by the pressure), and take r²SCAN's correction for the mesh and its force constants. Each relaxed its own gases and elements.", "search": "Between them the potentials found 10 forms and tried 44 paths. r²SCAN's runs on those that could matter numbered 4 for single points, 1 for relaxations and 1 for searches for saddles. Each new saddle that converged was followed down to its ends. Twenty random cases were searched again, harder and from another seed but with the same potentials. They gave no path that was over 0.02 eV (1%) lower. The guest may push out a host atom that stays near, but the crystal has no other defect. In a real film, grain boundaries are often much faster than the lattice.", "definitions": "A migration barrier is the highest saddle of the lowest path found on which the guest can travel without end in those directions, over its lowest form. Directions are on the conventional cell's three axes. The diffusivity is a lone interstitial's, from harmonic transition-state theory for each hop found, summed over the crystal's network of them. It counts only the guest's own vibrations, and leaves out the host's, tunnelling, recrossing, expansion, melting and changes of phase. The theory fails where a barrier is under a few kT, and an error of 0.1 eV is 0.75 decades at 400 °C. The activation energy and D₀ are those of the tangent to ln D against 1/kT. The permeability is the interstitials' steady flux times a film's thickness, with 1 bar of each named gas on one side and no guest on the other. It assumes a dilute solution, surfaces in equilibrium with the gases, and that no compound of the guest forms, so under a reactive gas it's only a coefficient, to be scaled down to the guest's real activity. A relaxation volume is the defect's swelling of the crystal at a fixed shape: the rise in the cell's pressure times its volume, over the bulk modulus for an even scaling of the perfect crystal. A free crystal's can differ much where the crystal is anisotropic or its atoms shift under pressure, and a small one even in sign. The strain energy is roughly what the even swelling would release, and hasn't been taken off.", "known_errors": "The main method was set against measurements of B, C, N or O in compounds: 1 of its activation energies was off by 8% (0.17 eV too high). That had too few cases for a verdict. Any other quantity here is unchecked. In tests, a still finer mesh moved barriers by up to 0.04 eV (3%) in eight cases, harder datasets at 600 eV by up to 0.01 eV (1%) in six, and a self-consistent density by as much in five. The fine mesh's own correction can be 0.2 eV (about 10%), so the path that the coarse one chose may not be quite the lowest. The cell's size wasn't tested. Relaxation volumes come from the coarse mesh, and were up to 12% off for five interstitials, and probably about 20% for copper's vacancy, though one doubtful test gave 50%. A hop that seemed to lie well under the highest had only one single point, which can miss its top.", "host": {"name": "Al₃Sc", "structure": "Cu₃Au type", "space_group": "Pm-3m (221)", "r²SCAN lattice constants, Å": [4.087, 4.087, 4.087], "r²SCAN bulk modulus, under a uniform stretch with no relaxation, GPa": 92, "supercell": "108 sites, about 12 Å or more from their images", "formation energy, eV per atom": {"r²SCAN": -0.49, "r²SCAN+rVV10": -0.49, "PBEsol": -0.47, "RPBE": -0.44}, "r²SCAN mean Bader charges, e": {"Al": -0.42, "Sc": 1.25}}, "traps": "In r²SCAN, the Al vacancy binds this guest by 0.70 eV. In r²SCAN, the Sc vacancy binds this guest by 0.28 eV. Such traps lower the effective diffusivity, but not the steady permeation by interstitials.", "values": {"migration barrier in all three dimensions, eV": {"static": {"r²SCAN": 1.08, "r²SCAN+rVV10": 1.1, "PBEsol": 1.11, "RPBE": 0.92}, "with zero-point energies": {"r²SCAN": 1.06, "r²SCAN+rVV10": 1.09, "PBEsol": 1.09, "RPBE": 0.91}}, "agreement": "r²SCAN, r²SCAN+rVV10, PBEsol and RPBE put the lowest static barrier from 0.92 to 1.11 eV, a spread of 18% of r²SCAN's value.", "diffusivity": {"log₁₀ D, with D in m²/s": {"100 °C": {"r²SCAN": -20.5, "r²SCAN+rVV10": -20.9, "PBEsol": -20.9, "RPBE": -18.4}, "400 °C": {"r²SCAN": -14.0, "r²SCAN+rVV10": -14.2, "PBEsol": -14.2, "RPBE": -12.8}, "800 °C": {"r²SCAN": -11.0, "r²SCAN+rVV10": -11.2, "PBEsol": -11.2, "RPBE": -10.3}}, "activation energy at 400 °C, eV": {"r²SCAN": 1.07, "r²SCAN+rVV10": 1.1, "PBEsol": 1.1, "RPBE": 0.92}, "log₁₀ D₀ at 400 °C, with D₀ in m²/s": {"r²SCAN": -6.0, "r²SCAN+rVV10": -6.0, "PBEsol": -6.0, "RPBE": -6.0}}, "log₁₀ of the permeability, in atoms m⁻¹ s⁻¹": {"under N₂": {"100 °C": {"r²SCAN": 12.6, "r²SCAN+rVV10": 13.9, "PBEsol": 13.2, "RPBE": 7.5}, "400 °C": {"r²SCAN": 15.2, "r²SCAN+rVV10": 15.9, "PBEsol": 15.5, "RPBE": 12.3}, "800 °C": {"r²SCAN": 16.4, "r²SCAN+rVV10": 16.8, "PBEsol": 16.6, "RPBE": 14.6}}, "under NH₃ and H₂": {"100 °C": {"r²SCAN": 9.4, "r²SCAN+rVV10": 10.5, "PBEsol": 6.7, "RPBE": 6.4}, "400 °C": {"r²SCAN": 15.9, "r²SCAN+rVV10": 16.6, "PBEsol": 14.4, "RPBE": 14.3}, "800 °C": {"r²SCAN": 19.2, "r²SCAN+rVV10": 19.6, "PBEsol": 18.2, "RPBE": 18.1}}}}, "the lowest form, in r²SCAN": {"form": "The guest lies 2.04 Å from the nearest site, which is one of Al.", "guest's nearest atoms' distances, Å": {"Al": [2.01, 2.01, 2.01, 2.01], "Sc": [2.17, 2.17]}, "guest's Bader charge, e": -2.63, "guest's Bader volume, Å³": 15.0, "quanta of the guest's vibrations, meV": [53, 53, 66], "relaxation volume, Å³": 5.1, "strain energy of the fixed cell, eV": 0.0, "atoms around the guest (x y z from it, Å)": "Al -2.01 0.00 0.00; Al 2.01 0.00 0.00; Al 0.00 2.01 0.00; Al 0.00 -2.01 0.00; Sc 0.00 0.00 -2.17; Sc 0.00 0.00 2.17; Al -2.05 2.05 -2.06; Al 2.05 2.05 -2.06"}, "the highest saddle for travel in all three dimensions, in r²SCAN": {"on a hop in which": "the guest moves 1.89 Å", "form": "The guest lies 1.5 Å from the nearest site, which is one of Al.", "guest's nearest atoms' distances, Å": {"Al": [1.79, 1.79], "Sc": [2.13, 2.27]}, "guest's Bader charge, e": -2.28, "guest's Bader volume, Å³": 14.7, "quanta of the guest's vibrations across the path, meV": [41, 103], "relaxation volume, Å³": 11.5, "strain energy of the fixed cell, eV": 0.02, "atoms around the guest (x y z from it, Å)": "Al 1.53 -0.92 0.13; Al -0.92 1.53 0.13; Sc -0.77 -0.77 -1.83; Sc -0.71 -0.71 2.04; Al 1.28 1.28 -1.86; Al 1.34 1.34 2.23; Al -2.90 -0.78 0.13; Al -0.78 -2.90 0.13"}, "path": {"about": "These hops can be repeated without end, with any steps between forms that differ by under 0.35 Å, which are taken to have no barrier and aren't listed. Energies here are r²SCAN's with the quicker settings, which can be 0.1 eV or more off, over form A, which is the lowest. A form with no energy wasn't fully relaxed in DFT, and its shape may be a learned potential's.", "forms": {"A": {"energy, eV": 0.0, "form": "The guest lies 2.04 Å from the nearest site, which is one of Al.", "guest's nearest atoms' distances, Å": {"Al": [2.01, 2.01, 2.01, 2.01], "Sc": [2.17, 2.17]}}, "B": {"energy, eV": null, "form": "The guest lies 1.68 Å from the nearest site, which is one of Al.", "guest's nearest atoms' distances, Å": {"Al": [1.85, 1.85, 1.85], "Sc": [2.09]}}}, "hops": [{"from": "A", "to": "B", "in which": "the guest moves 1.89 Å", "top, eV": 1.02}, {"from": "B", "to": "A", "in which": "the guest moves 1.89 Å", "top, eV": 1.02}]}, "run_times": ["a perfect crystal, relaxed in r²SCAN in VASP, 4 runs (1 to 4 atoms): 45 to 265 s each on 32 vCPUs (AMD EPYC).", "a perfect crystal, relaxed in PBEsol in VASP, 3 runs (1 to 4 atoms): 27 to 106 s each on 32 vCPUs (AMD EPYC).", "a perfect crystal, relaxed in RPBE in VASP, 3 runs (1 to 4 atoms): 27 to 97 s each on 32 vCPUs (AMD EPYC).", "a perfect crystal, relaxed in r²SCAN+rVV10 in VASP, 3 runs (1 to 4 atoms): 52 to 306 s each on 32 vCPUs (AMD EPYC).", "a reference gas, relaxed in r²SCAN in VASP, with its vibrations, 3 runs (2 to 4 atoms): 197 to 542 s each on 16 vCPUs (AMD EPYC).", "a reference gas, relaxed in PBEsol in VASP, with its vibrations, 3 runs (2 to 4 atoms): 131 to 211 s each on 16 vCPUs (AMD EPYC).", "a reference gas, relaxed in RPBE in VASP, with its vibrations, 3 runs (2 to 4 atoms): 90 to 210 s each on 16 vCPUs (AMD EPYC).", "a reference gas, relaxed in r²SCAN+rVV10 in VASP, with its vibrations, 3 runs (2 to 4 atoms): 550 to 1,448 s each on 16 vCPUs (AMD EPYC).", "single points in r²SCAN and r²SCAN+rVV10 in VASP, with Bader charges by critic2, and r²SCAN's levels on the fine mesh, 3 runs (108 to 109 atoms): 1,642 to 5,499 s each on 32 vCPUs (AMD EPYC, Intel Xeon).", "a PBEsol single point in VASP, on the coarse mesh, 3 runs (108 to 109 atoms): 322 to 377 s each on 16 vCPUs (AMD EPYC, Intel Xeon).", "a RPBE single point in VASP, on the coarse mesh, 3 runs (108 to 109 atoms): 428 to 710 s each on 16 vCPUs (AMD EPYC, Intel Xeon).", "a search for forms and paths with the learned potential PET-OMat-S 1.0, which only proposes structures (109 atoms): 393 s on 8 vCPUs (Intel Xeon).", "a search for forms and paths with the learned potential PET-MAD-S 1.6, which only proposes structures (109 atoms): 893 s on 8 vCPUs (AMD EPYC).", "the choice of the next runs, with any further paths from the learned potential PET-OMat-S 1.0, 4 runs: 2 to 3 s each on 4 vCPUs (AMD EPYC).", "a r²SCAN single point in VASP, to screen a proposed structure, 4 runs (109 atoms): 548 to 977 s each on 16 vCPUs (AMD EPYC).", "a r²SCAN relaxation in VASP, with the guest's force constants (109 atoms): 1,618 s on 32 vCPUs (Intel Xeon).", "a r²SCAN search for a saddle in VASP, with the guest's force constants and a descent to its ends (109 atoms): 3,419 s on 32 vCPUs (AMD EPYC).", "PBEsol single points in VASP, with and without spin, 2 runs (109 atoms): 764 to 1,157 s each on 16 vCPUs (Intel Xeon)."]}